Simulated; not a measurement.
{"formula": "GaAs", "space_group": "F-43m", "property": "point defect", "of": {"defect": "interstitial Ag"}, "method": {"name": "HSE06 supercell at one k-point, with the atoms relaxed from where r²SCAN left them after a search in PBEsol, and corrected for its size, with r²SCAN's changes of energy in a larger supercell of 128 atoms", "program": "VASP 6.6.1, with our DFT code for the band gap and the permittivities, and pydefect 0.10.1 for the correction", "known_error": "Twelve levels of V to Ni in five semiconductors, none an oxide or halide, lay 0.2 eV too near the valence band on average and up to 0.75; those tests had no larger supercell, no relaxation in the hybrid and no 4d or 5d guest. This method failed a later check on impurities of many sorts, though it would have passed without the cases in Ge. It missed 11 of 52 measured levels, and we allowed at most a fifth. With each missed one put at a band edge, it was off by 17% of the gap on average, and a guess of mid-gap by 24%. That leaves out 54 more, which it hadn't settled or hadn't been run for. Of the 33 in hosts other than Ge it missed 2, and was off by 9%, against that guess's 24%."}, "notes": ["Where Ag has a partly filled d or f shell, its levels are less sure, since its starting structures and spins come from semilocal functionals, and a hybrid too can misplace such a shell.", "Only its likeliest places were calculated, so a lower one may have been missed. Only the nearest neighbours are listed, so longer bonds may be left out.", "A shallow level's depth isn't the hybrid's own, since the model takes its mass and permittivity from the study in r²SCAN."], "values": {"host_band_gap_eV": 1.35, "stable_charges": [1, 0], "transition_levels": [{"charges": "+1/0", "above_valence_band_eV": 1.35, "below_conduction_band_eV": 0.0, "kind": "shallow donor"}]}, "structure": {"cell": {"a": 5.666}, "sites": [["Ga", "4a", 0, 0, 0], ["As", "4c", 0.25, 0.25, 0.25]], "relaxed_in": "r²SCAN", "starting_structure": "a measured one from the Crystallography Open Database"}, "ground_state": {"method": "r²SCAN", "program": "our DFT code", "energy_above_hull_meV_per_atom": 0, "magnetic_order": "none"}, "notes_on_the_results": {"notes": ["Charges from +3 to −3 were calculated, in a supercell of 54 atoms whose images lie 12.0 Å apart. There, at one mean-value k-point, away from Γ, VASP relaxed 18 defect structures with PBEsol, and then, with r²SCAN, the best at each charge that the defect held. A relaxation stops, often at its first step in the second functional, once it is predicted to gain under 4 meV more in the first or 8 meV in the second, and that gain is counted. One that runs out of steps may have up to 50 meV left. The size correction (after Kumagai and Oba) uses a static permittivity of 13.6.", "VASP then relaxed the perfect cell and five of the defect's structures in HSE06, on the same lattice. The perfect cell's atoms hardly moved. The valence-band top is the perfect cell's highest level, moved by r²SCAN's step from its k-point to the true top, and the gap of 1.4 eV is HSE06's by our DFT code.", "With r²SCAN, VASP also relaxed the states that are stable or nearly so in a larger supercell, of 128 atoms whose images lie 16.0 Å apart, and corrected them likewise. That changed their energies by −0.01 eV at +1. HSE06 wasn't run in that cell, and its energies at those charges are given the same changes.", "As the Fermi level rises through the gap, the defect's charge goes from +1 to 0. (+1/0) is shallow: no deeper state of its electron was found, and a hydrogen-like model with a calculated band mass of 0.072 free-electron masses binds it by under 0.01 eV. No negative state was found to be stable in the gap.", "Counting from the valence-band top, the study from r²SCAN's energies, in the same gap, has (+1/0) shallow, under 0.01 eV from the conduction-band bottom by a hydrogen-like model.", "At a charge of +1, it has 4 Ga at 2.61 Å and 6 As at 2.85 to 2.88 Å.", "The defect's own relaxation in HSE06 gained 0.01 eV at +1, 0.01 eV at 0, 0.01 eV at −1, 0.01 eV at −2 and 0.01 eV at −3.", "The functionals r²SCAN, HSE06 and DD-RSH-CAM agree that this defect can turn positive (a donor level), and that it is stable at a charge of +1 and 0. A level counts here however deep it is, and needn't dope the crystal. The one level that can be compared is (+1/0): r²SCAN, HSE06 and DD-RSH-CAM make it shallow by the same hydrogen-like model, and differ by under 1% of the gap. These results aren't independent: each hybrid starts from r²SCAN's structures and spins and tries no other charge, and r²SCAN takes HSE06's band edges.", "Across a series of dopants between the atoms in this crystal, r²SCAN, HSE06 and DD-RSH-CAM mostly agree on the trend of the levels that all three give as values. Among 16 dopants, 66 pairs of those levels have the same charges and lie at least 5% of the gap apart in some functional, and all three put 65 of these pairs in the same order. That leaves out any level that one of them doesn't settle, on which they may agree less. On whether a dopant can turn positive, negative, both or neither anywhere in the gap, they agree for 18 of the 18 whose stable charges all three give.", "The remaining notes are on the crystal's structure and ground state.", "At its size, the gap in r²SCAN is typically 20 to 40% too narrow, by our tests, and can be under half the real one."]}, "run_times": {"this_property": ["Our DFT code, r²SCAN single point (2 atoms, 6×6×6 k-mesh): 3 s on 4 vCPUs (AMD EPYC).", "Our DFT code, HSE06 single point with band energies (2 atoms, 7×7×7 k-mesh, bands at 1 k-point): 8 s on 16 vCPUs (AMD EPYC).", "Our DFT code, r²SCAN single point with band energies (2 atoms, 7×7×7 k-mesh, bands at 4 k-points): 4 s on 4 vCPUs (AMD EPYC).", "Our DFT code, r²SCAN DFPT Γ-point phonons, permittivity and Born charges with their ground state (2 atoms, 8×8×8 k-mesh, further k-points of its own for the field's response): 16 s on 4 vCPUs (Intel Xeon).", "pydefect, finite-size charge corrections, 27 runs: 2 to 3 s each on 4 vCPUs, summing to 68 s.", "Its runs, timed or not, include those on the perfect crystal, and the semilocal search for the defect's structures."]}}